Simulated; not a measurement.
{"formula": "Sr2Zn3SnGe4", "space_group": "P-4m2", "property": "orbital make-up of the electronic states", "method": {"name": "r²SCAN, with Löwdin's projections of the states", "program": "our DFT code", "known_error": "In our tests on 61 crystals, our DFT code and VASP agreed within 0.05 eV on a centre and 1 point on a share nine times in ten, but another choice of orbitals often changes a share by 10 to 60% of itself, and typically moves a centre by 0.1 eV, or by 0.3 for an early metal's d and 0.7 for a metal's p."}, "notes": ["Our DFT code projects the states on free atoms' orbitals, made orthogonal by Löwdin's method, and our own script averages over energy, so counts and shares are approximate.", "A shell's centre is the mean energy of the middle 80% of its filled states, over all its element's atoms, and its marks are the means around their 10% and 90% points. Its count includes its share of the bonds, so a formally empty shell has one too.", "In our tests against measurement (in arXiv:1505.05245 and arXiv:2007.11150), r²SCAN put the d states of Zn and Cd 1.6 to 3.2 eV too high.", "Energies are from the Fermi level, and states are counted down to −17 eV. A shell may have gaps between its marks, so its centre is a mean and needn't be a level. Weight in a distant band can pull a mark far out, and the centre too.", "Densities of states are of both spins, and are converged to about 5%, except beside narrow peaks and in dips. Those at the Fermi level are averaged over about 0.1 eV, so beside a steep edge they take in its tail.", "The rest of the states lies in shells that aren't named, such as most elements' outer s, or in no orbital, as between the atoms. Most metals' empty p shells aren't projected on, so their neighbours' counts and shares take in part of that weight.", "The empty d shell of Sr is projected on for the shares, and not for the counts.", "The d shell of Sr is wide enough to take in part of the neighbours' states, so its weight at the Fermi level can be too high.", "These states are calculated without spin–orbit coupling, which would split Sn 5p."], "values": {"filled_shells": {"Zn 3d": {"electrons_per_atom": 10.0, "centre_eV": -7.79, "lower_mark_eV": -8.1, "upper_mark_eV": -7.4}, "Sn 5s": {"electrons_per_atom": 1.5, "centre_eV": -7.89, "lower_mark_eV": -11.3, "upper_mark_eV": -1.9}, "Sn 5p": {"electrons_per_atom": 2.7, "centre_eV": -4.5, "lower_mark_eV": -9.8, "upper_mark_eV": -1.3}, "Ge 4s": {"electrons_per_atom": 1.7, "centre_eV": -8.59, "lower_mark_eV": -10.9, "upper_mark_eV": -3.4}, "Ge 4p": {"electrons_per_atom": 3.6, "centre_eV": -3.02, "lower_mark_eV": -6.9, "upper_mark_eV": -0.8}}, "states_at_the_fermi_level_per_eV_per_atom": 0.21, "mean_states_per_eV_per_atom_in_ranges_from_the_fermi_level": {"−1.5 to 0 eV": 0.31, "−0.3 to 0 eV": 0.23, "0 to 0.3 eV": 0.18, "0 to 1.5 eV": 0.37}, "shares_at_the_fermi_level_percent": {"Ge 4p": 47, "Sr 4d": 14, "Sn 5p": 11, "Ge 4s": 9, "Sn 5s": 5, "Zn 3d": 1, "the rest": 14}, "states_at_the_fermi_level_per_eV_per_atom_of_its_element": {"Sr 4d": 0.15, "Zn 3d": 0.009, "Sn 5s": 0.1, "Sn 5p": 0.23, "Ge 4s": 0.045, "Ge 4p": 0.25}}, "structure": {"cell": {"a": 4.603, "c": 10.401}, "sites": [["Sr", "2g", 0, 0.5, 0.2659], ["Zn", "1a", 0, 0, 0], ["Zn", "2g", 0, 0.5, 0.6201], ["Sn", "1b", 0.5, 0.5, 0], ["Ge", "1c", 0.5, 0.5, 0.5], ["Ge", "1d", 0, 0, 0.5], ["Ge", "2g", 0, 0.5, 0.8603]], "relaxed_in": "r²SCAN", "starting_structure": "a calculated one from the Alexandria database"}, "ground_state": {"method": "r²SCAN", "program": "our DFT code", "energy_above_hull_meV_per_atom": 82, "magnetic_order": "none"}, "notes_on_the_results": {"notes": ["Within 1.5 eV of the Fermi level the density of states, per eV and atom and averaged over about 0.1 eV, is highest (0.59) at +1.15 eV. Within 1.5 eV of the Fermi level it is lowest (0.15) at +0.30 eV."]}, "run_times": {"this_property": ["Our DFT code, r²SCAN single point with density of states, 2 runs (10 atoms, 256 k-points, 1,372-point k-mesh for the density of states): 37 to 39 s each on 16 vCPUs (AMD EPYC).", "Of these, the runs added for the analysis of the shells (methods run: r²SCAN) used 9.9 vCPU-minutes.", "Of these, the runs added for the analysis of the Fermi level (methods run: r²SCAN) used 10 vCPU-minutes.", "A calculation may also rest on runs that weren't added for it."]}}